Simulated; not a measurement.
{"formula": "AgZnAlF6", "space_group": "P-31c", "property": "Seebeck coefficient against doping and temperature", "of": {"carriers": "holes"}, "method": {"name": "Boltzmann equation at a constant relaxation time, on HSE06's bands with spin–orbit coupling, as our own script fitted them to its levels and r²SCAN's", "program": "The DFT code and BoltzTraP2 26.3.1", "known_error": "In our only tests with gaps over 1 eV in r²SCAN, on three oxides and TiCoSb, whose gaps reach 2.2 eV, it fell short of all 14 measured coefficients, typically by a third. Our checks add no k-points between the lines that a note describes, so a value can occasionally be off by several times what they show, above all where many bands cross near an edge, as in a supercell."}, "notes": ["Each mass is that of one parabolic band with as many holes and the same conductivity or Seebeck coefficient.", "The values without an axis are for grains of all orientations side by side.", "While one sign of carrier conducts, the coefficient depends on how the relaxation time changes with energy, and not on its length. The second set of values has scattering in proportion to the density of states, which in doped crystals missed measurements by more, nearly always falling short, and sometimes had the wrong sign.", "Doping only moves the Fermi level in the static crystal's bands, which is crude at 10²¹ per cm³. Phonon drag and polarons are left out, and whether the crystal can be so doped or so heated isn't calculated.", "The remaining notes are on the crystal's structure and ground state.", "r²SCAN puts Cu's and Ag's filled d levels too high, so such a compound's gap is typically 1 to 2 eV too narrow, and can close."], "caution": "Some of these results are doubtful; see the notes after them.", "structure": {"cell": {"a": 5.159, "c": 10.248}, "sites": [["Ag", "2b", 0, 0, 0], ["Zn", "2c", "1/3", "2/3", 0.25], ["Al", "2d", "2/3", "1/3", 0.25], ["F", "12i", 0.0313, 0.3894, 0.6501]], "relaxed_in": "r²SCAN", "starting_structure": "a calculated one from the Alexandria database"}, "values": {"net_doping_per_cm3": [1e+18, 1e+19, 1e+20, 1e+21], "seebeck_coefficient_microvolt_per_K": {"300 K": [815, 616, 418, 218], "600 K": [855, 657, 458, 259], "900 K": [874, 675, 477, 277]}, "seebeck_coefficient_with_scattering_by_density_of_states_microvolt_per_K": {"300 K": [793, 594, 396, 201], "600 K": [847, 648, 450, 251], "900 K": [869, 670, 472, 272]}, "seebeck_coefficient_by_axis_microvolt_per_K": {"a": {"300 K": [811, 613, 414, 214], "600 K": [852, 653, 455, 255], "900 K": [871, 672, 474, 274]}, "c": {"300 K": [818, 620, null, null], "600 K": [null, null, null, null], "900 K": [null, null, null, null]}}, "conductivity_over_relaxation_time_1e18_per_ohm_m_s": {"300 K": [0.0042, 0.042, 0.42, 4.0], "600 K": [null, null, null, null], "900 K": [null, null, null, null]}, "conductivity_over_relaxation_time_by_axis_1e18_per_ohm_m_s": {"a": {"300 K": [0.0034, 0.034, 0.34, 3.2], "600 K": [0.0019, 0.019, 0.19, 1.8], "900 K": [0.0013, 0.013, 0.13, 1.2]}, "c": {"300 K": [0.0059, 0.059, null, null], "600 K": [null, null, null, null], "900 K": [null, null, null, null]}}, "fermi_level_below_the_valence_band_top_eV": {"300 K": [-0.19, -0.13, -0.07, -0.01], "600 K": [-0.44, -0.32, -0.2, -0.08], "900 K": [-0.7, -0.52, -0.34, -0.16]}, "conductivity_mass_in_electron_masses": {"300 K": [6.6, 6.6, 6.7, 7.1], "600 K": [null, null, null, null], "900 K": [null, null, null, null]}, "seebeck_mass_in_electron_masses": {"300 K": [12, 12, 12, 11], "600 K": [8.2, 8.2, 8.2, 7.9], "900 K": [6.3, 6.3, 6.3, 6.1]}, "highest_power_factor_over_relaxation_time_1e10_W_per_m_K2_s": {"300 K": 19, "600 K": null, "900 K": null}, "doping_at_that_power_factor_per_cm3": {"300 K": 1e+21, "600 K": null, "900 K": null}, "seebeck_coefficient_at_that_power_factor_microvolt_per_K": {"300 K": 218, "600 K": null, "900 K": null}, "gap_of_these_bands_eV": 4.55}, "ground_state": {"method": "r²SCAN", "program": "dft", "energy_above_hull_meV_per_atom": 32, "magnetic_order": "none"}, "notes_on_the_results": {"notes": ["The holes are so heavy that they may hop rather than move in bands, which the calculation assumes.", "The bands are r²SCAN's, corrected by a fit to HSE06's own levels at 38 k-points. Near the edges the fit misses a point that is left out of it by about 1 meV, on average.", "The bands have a gap of 4.55 eV, against a gap of 2.95 eV in r²SCAN with spin–orbit coupling.", "Within 0.3 eV of their top, the valence bands have maxima at Γ (one valley), at a point near k = (0.33, 0.33, 0.31) (2 valleys, 0.01 eV lower), at Γ (one valley, 0.02 eV lower), at A (one valley, shared by 2 bands, 0.14 eV lower) and further off at other points. Here k is in the reciprocal axes of the conventional cell. Valleys with a barrier of under 15 meV between them count as one. Where two bands cross, the interpolation can make the crossing look like a valley.", "The sums count the calculated bands' states within 1.2 eV of the band edges, with BoltzTraP2's limit on the Fermi function's argument (fd._FD_XMAX) set to 60. For the second set, our script finds the mean squared velocity at each energy in bins of 0.005 meV, on up to eight randomly shifted k-meshes.", "BoltzTraP2 interpolated the bands from 150 k-points that symmetry leaves distinct, and misses further points near the edges by about 2 meV. The crystal's lattice planes lie up to 10.2 Å apart, so each k-point near a band edge was put on a line of 16 across the zone, at right angles to those planes. As a check, the sums were repeated with lines of half as many, and with a Fourier series that is smoother from one line to the next, each time with other random shifts. That changes the given tables of Seebeck coefficients and conductivities by 5% or less, with a coefficient's size taken as at least 86 μV/K and at most 500. Any that it changes by over 5%, or doesn't give, is null, as is an axis's coefficient wherever its conductivity is. So is any mass or power factor that rests on one, or itself changes by over 10%, or whose best doping isn't settled.", "The highest power factor is sought among the dopings of 10¹⁷ to 10²¹ per cm³ that give the coefficient the carriers' own sign, and leave the Fermi level within 0.5 eV of the gap. At 300 K it is still rising at one of those limits."]}, "run_times": {"this_property": ["r²SCAN+SOC single point with band energies, 4 runs (18 atoms, 48 k-points): from 11 s (bands at 8 k-points) to 35 s (bands at 28 k-points) on 16 vCPUs (Intel Xeon), summing to 87 s.", "Gaussian-process model of a hybrid's correction to the bands, 3 runs: 1 s each on 4 vCPUs (Intel Xeon), summing to 3 s.", "HSE06+SOC single point with band energies, 4 runs (18 atoms, 32 k-points, light settings): from 3.1 min (bands at 6 k-points) to 3.4 min (bands at 9 k-points) on 32 vCPUs (Intel Xeon), summing to 13 min.", "r²SCAN+SOC single point with band energies, 2 runs (18 atoms, 48 k-points, bands at 56 k-points): 26 to 27 s each on 16 vCPUs (Intel Xeon).", "BoltzTraP2, band interpolation and Boltzmann transport, 3 runs (18 atoms, 12 bands): from 12 s (78 irreducible k-points) to 14 s (150 irreducible k-points) on 4 vCPUs (AMD EPYC), summing to 39 s.", "BoltzTraP2, band interpolation and search for valleys (18 atoms, 12 bands, 44 irreducible k-points): 2 s on 4 vCPUs (AMD EPYC).", "Together these used 7.6 vCPU-hours."]}}